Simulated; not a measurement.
{"formula": "Zn2SnO4", "space_group": "Imma", "property": "point defect", "of": {"defect": "O vacancy", "site": ["O", "8h", 0, 0.0168, 0.2348]}, "method": {"name": "r²SCAN supercell at one k-point, searched from several starting structures in PBEsol, corrected for its size, and set against HSE06's band edges", "program": "VASP 6.6.1, with our DFT code for the band edges and the permittivity, and pydefect 0.10.1 for the correction", "known_error": "Seven anion vacancies' levels were 0.6 eV from measured ones on average; formation energies were 0.5 eV off for Schottky and Frenkel pairs, nearly all in halides, and a like calculation of neutral oxygen vacancies was 0.8 eV off."}, "notes": ["The remaining notes are on the crystal's structure and ground state.", "The gap of an oxide of Zn, Cd, In or tetravalent Sn in r²SCAN is often half the real one."], "caution": "Some of these results are doubtful; see the notes after them.", "structure": {"cell": {"a": 5.996, "b": 6.236, "c": 8.672}, "sites": [["Zn", "4c", 0.25, 0.25, 0.25], ["Zn", "4e", 0, 0.25, 0.641], ["Sn", "4a", 0, 0, 0], ["O", "8h", 0, 0.0168, 0.2348], ["O", "8i", 0.2332, 0.25, 0.0008]], "relaxed_in": "r²SCAN", "starting_structure": "a calculated one from the Materials Project"}, "values": {"host_band_gap_eV": 2.82, "stable_charges": [2, 1, 0], "further_charges_may_be_stable": true, "transition_levels": [{"charges": "+2/+1", "above_valence_band_eV": 1.94, "below_conduction_band_eV": 0.88}, {"charges": "+1/0", "above_valence_band_eV": 2.05, "below_conduction_band_eV": 0.76}], "formation_energy_with_fermi_level_at_valence_band_top_eV": {"+2": -2.58, "+1": -0.64, "0": 1.42}, "formation_energy_with_fermi_level_in_mid_gap_eV": 0.24, "growth_for_these_energies": {"favours_the_defect": "most", "chemical_potentials_from_elements_at_0_K_eV": {"O": -2.8}, "in_equilibrium_with": ["the phases into which the crystal would decompose, in its place", "elemental Sn", "solid ZnO from the Materials Project"]}, "opposite_growth": {"chemical_potentials_from_elements_at_0_K_eV": {"O": -1.1}, "in_equilibrium_with": ["the phases into which the crystal would decompose, in its place", "O₂ gas at 1000 K and 1 bar"], "adds_to_formation_energy_eV": 1.7}, "unpaired_electrons": {"+2": 0, "+1": 1, "0": 0}, "capture_of_a_carrier": {"charge_before": 1, "captures": "hole", "zero_phonon_line_eV": 1.94, "relaxation_energy_eV": 0.98, "mean_phonon_energy_meV": 42, "huang_rhys_factor": 23.2, "classical_barrier_to_nonradiative_capture_eV": 0.24, "emission_peak_if_radiative_eV": 0.96, "emission_width_at_300_K_eV": 0.58}}, "ground_state": {"method": "r²SCAN", "program": "our DFT code", "energy_above_hull_meV_per_atom": 19, "magnetic_order": "none"}, "notes_on_the_results": {"notes": ["Charges from +2 to 0 were calculated, in a supercell of 84 atoms whose images lie 10.5 Å apart. There, at one mean-value k-point, away from Γ, VASP relaxed eight defect structures with PBEsol, and then, with r²SCAN, the best at each charge that the defect held. A relaxation stops, often at its first step in the second functional, once it is predicted to gain under 4 meV more in the first or 8 meV in the second, and that gain is counted. One that runs out of steps may have up to 50 meV left. The size correction (after Kumagai and Oba) uses a static permittivity of 10.7 to 11.2 by axis. Of two sites it is on the one that is lowest at a charge of +2, by 0.81 eV in PBEsol. Its other charges were started only there, and on another site its levels may differ.", "Aligned by the mean electrostatic potential, HSE06's valence-band top lies 0.95 eV below r²SCAN's, and its conduction-band bottom 0.29 eV above r²SCAN's, whose gap is 1.58 eV with the supercell's settings. These values leave out spin–orbit coupling, which hardly changes the ground state's gap. Unless it is said below, a deep level stays put while those edges move, so its depth changes by that edge's shift.", "At a charge of +2, its 3 nearest Zn (at first 1.98 to 2.09 Å away) move by 0.2 to 0.6 Å outwards, and its nearest Sn (at first 2.04 Å away) moves about 0.25 Å outwards. At a charge of +1, with one unpaired electron, its 3 nearest Zn (at first 1.98 to 2.09 Å away) move by 0.1 to 0.5 Å outwards, and its nearest Sn (at first 2.04 Å away) moves about 0.05 Å inwards. At a charge of 0, its 3 nearest Zn (at first 1.98 to 2.09 Å away) move about 0.1 Å outwards, and its nearest Sn (at first 2.04 Å away) moves about 0.3 Å inwards.", "These energies put the crystal 19 meV per atom above its competing phases of other formulas, which is within the functional's error, so it is taken as level with them, which narrows the chemical potentials' range or fixes them.", "At a charge of +1 the defect can capture a hole from the valence-band top, which frees 1.94 eV. The atoms then move, by 3.9 amu^½ Å in mass-weighted distance, and give 0.98 eV to phonons, so the emission peaks at 0.96 eV. Of that relaxation, 0.28 eV is the correction for the cell's size, mostly for the ions' polarisation beyond it. The motion and its forces are only those within the cell. By the forces that set off that motion, the phonons' mean energy is 42 meV, and so the Huang–Rhys factor is 23. That makes the band 0.48 eV wide at half its height in the cold, and 0.58 eV at 300 K. The two states' parabolas cross 0.24 eV up, which is the classical barrier to capture without light. Any error in HSE06's gap passes into these energies. Stiff modes rule the phonons' mean energy, so the Huang–Rhys factor is a lower bound. The hole is taken from its band's edge, though by this method it first traps itself in this crystal, by perhaps 0.28 eV, which would lower the zero-phonon line by as much. In our tests in GaN, this method's emission peaks were 0.15 to 0.9 eV too low.", "No run was made at a negative charge, since the search stops where PBEsol shows no level of the defect's own for more electrons, so such a state isn't ruled out.", "O₂ is taken as no richer than at 1000 K and 1 bar, and all else is at 0 K. With the Fermi level less than 1.29 eV above the valence-band top its energy is below zero, so it would form until it had pushed the Fermi level back.", "The charge +1 is stable by only 0.06 eV, which is within this method's error, so it may not be stable at all. HSE06 often makes so wide a gap too narrow, by a few tenths of an eV or, in the widest, by over 2 eV, so levels may lie further from one edge or both than is given, and one just inside the true gap may be missed. The edges' error also passes into the formation energies of charged states, and of those with a shallow or localised carrier.", "The remaining notes are on the crystal's structure and ground state.", "Learned potentials relaxed some other structures of this formula and put them higher, and DFT didn't calculate them, so one may still be lower."]}, "run_times": {"this_property": ["Our DFT code, r²SCAN single point (14 atoms, 4×4×4 k-mesh): 7 s on 4 vCPUs (AMD EPYC).", "Our DFT code, HSE06 single point (14 atoms, 4×4×4 k-mesh): 36 s on 16 vCPUs (AMD EPYC).", "Our DFT code, r²SCAN single point with band energies (14 atoms, 5×5×5 k-mesh, bands at 4 k-points): 9 s on 4 vCPUs (AMD EPYC).", "Our DFT code, r²SCAN DFPT Γ-point phonons, permittivity and Born charges with their ground state (14 atoms, 5×5×5 k-mesh, further k-points of its own for the field's response): 59 s on 16 vCPUs (AMD EPYC).", "pydefect, finite-size charge corrections, 9 runs: 2 to 3 s each on 4 vCPUs, summing to 22 s.", "Its runs, timed or not, include those on the perfect crystal, and any on an element, but not those behind its hull of competing phases."]}}